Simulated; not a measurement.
{"formula": "La2MgPt4Zn3", "space_group": "P-4m2", "property": "plasma frequency and Fermi velocity", "method": {"name": "r²SCAN", "program": "The DFT code and BoltzTraP2 26.3.1", "known_error": "In our tests on 28 metals, its plasma frequencies missed the measured ones by 13% in the median and were mostly too high, most of all in the magnets Fe and FeSn, at 1.7 and 2.6 times the measured."}, "notes": ["BoltzTraP2 interpolated the bands from 270 irreducible k-points. The sums over the Fermi surface are at 300 K, without spin–orbit coupling. The plasma frequency is Drude's, unscreened. All electrons are taken to have one mean free path λ, which isn't calculated. Correlations that make electrons heavier are left out."], "values": {"plasma_frequency_eV": 4.34, "rms_fermi_velocity_1e5_m_per_s": 5.84, "resistivity_times_mean_free_path_1e-16_ohm_m2": 15.7, "lowest_plasma_frequency_eV": 4.26, "highest_plasma_frequency_eV": 4.38, "resistivity_times_mean_free_path_along_best_axis_1e-16_ohm_m2": 15.2, "resistivity_times_mean_free_path_along_worst_axis_1e-16_ohm_m2": 16.9}, "structure": {"cell": {"a": 4.193, "c": 11.123}, "sites": [["La", "2g", 0, 0.5, 0.262], ["Mg", "1a", 0, 0, 0], ["Pt", "1c", 0.5, 0.5, 0.5], ["Pt", "1d", 0, 0, 0.5], ["Pt", "2g", 0, 0.5, 0.8541], ["Zn", "1b", 0.5, 0.5, 0], ["Zn", "2g", 0, 0.5, 0.6267]], "relaxed_in": "r²SCAN", "starting_structure": "a calculated one from the Alexandria database"}, "ground_state": {"method": "r²SCAN", "program": "dft", "energy_above_hull_meV_per_atom": 40, "magnetic_order": "none"}, "notes_on_the_results": {"notes": ["The plasma frequency is 4.38 eV in the ab plane and 4.26 along c, with a root mean square of 4.34. On their own k-mesh, these sums have 0.41 states per eV and atom at the Fermi level.", "The resistivity times λ is 15.2 × 10⁻¹⁶ Ω m² in the ab plane and 16.9 along c, with a harmonic mean of 15.7."]}, "run_times": {"this_property": ["r²SCAN single point with band energies (10 atoms, 256 k-points, bands at 50 k-points): 30 s on 4 vCPUs (AMD EPYC).", "r²SCAN single point with band energies, 4 runs (10 atoms, 256 k-points): from 13 s (bands at 105 k-points) to 30 s (bands at 320 k-points) on 16 vCPUs (AMD EPYC), summing to 93 s.", "BoltzTraP2, band interpolation and Boltzmann transport, 3 runs (10 atoms, 9 bands): from 6 s (50 irreducible k-points) to 9 s (270 irreducible k-points) on 4 vCPUs (AMD EPYC), summing to 21 s.", "Together these used 28 vCPU-minutes."]}}